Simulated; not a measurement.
{"formula": "In3GaBr6", "space_group": "Cmc2_1", "property": "orbital make-up of the electronic states", "method": {"name": "r²SCAN+rVV10, with Löwdin's projections of the states", "program": "our DFT code", "known_error": "In our tests on 61 crystals, our DFT code and VASP agreed within 0.05 eV on a centre and 1 point on a share nine times in ten, but another choice of orbitals often changes a share by 10 to 60% of itself, and typically moves a centre by 0.1 eV, or by 0.3 for an early metal's d and 0.7 for a metal's p."}, "notes": ["Our DFT code projects the states on free atoms' orbitals, made orthogonal by Löwdin's method, and our own script averages over energy, so counts and shares are approximate.", "A shell's centre is the mean energy of the middle 80% of its filled states, over all its element's atoms, and its marks are the means around their 10% and 90% points. Its count includes its share of the bonds, so a formally empty shell has one too.", "Energies are from the valence-band top, and states are counted down to −17 eV. A shell may have gaps between its marks, so its centre is a mean and needn't be a level. Weight in a distant band can pull a mark far out, and the centre too.", "The shares of the highest filled and the lowest empty state are means over any states that are degenerate with them. Those within 0.3 eV can differ, since a flatter band nearby can outweigh that state.", "The rest of the states lies in shells that aren't named, such as most elements' outer s, or in no orbital, as between the atoms.", "These states are calculated without spin–orbit coupling, which would split Br 4p and In 5p.", "The remaining notes are on the crystal's structure and ground state.", "The gap of a halide in r²SCAN+rVV10 is typically 25 to 35% too narrow, by our tests."], "caution": "The crystal's structure or ground state is in some doubt; see the notes after the results.", "values": {"filled_shells": {"In 5s": {"electrons_per_atom": 1.9, "centre_eV": -2.39, "lower_mark_eV": -4.8, "upper_mark_eV": -0.1}, "In 5p": {"electrons_per_atom": 0.9, "centre_eV": null, "lower_mark_eV": null, "upper_mark_eV": -0.9}, "Ga 4s": {"electrons_per_atom": 1.0, "centre_eV": -8.33, "lower_mark_eV": -15.6, "upper_mark_eV": -6.3}, "Ga 4p": {"electrons_per_atom": 1.6, "centre_eV": null, "lower_mark_eV": null, "upper_mark_eV": -3.3}, "Br 4p": {"electrons_per_atom": 5.3, "centre_eV": -2.64, "lower_mark_eV": -4.6, "upper_mark_eV": -1.2}}, "shares_within_0.3_eV_of_the_valence_band_top_percent": {"In 5s": 49, "Br 4p": 44, "In 5p": 4, "Ga 4p": 1, "the rest": 1}, "shares_within_0.3_eV_of_the_conduction_band_bottom_percent": {"In 5p": 44, "Ga 4s": 21, "Br 4p": 19, "In 5s": 4, "Ga 4p": 2, "the rest": 10}, "shares_of_the_highest_filled_state_percent": {"In 5s": 48, "Br 4p": 46, "In 5p": 4, "Ga 4p": 1, "the rest": 1}, "shares_of_the_lowest_empty_state_percent": {"In 5p": 47, "Ga 4s": 24, "Br 4p": 17, "In 5s": 1, "the rest": 11}}, "structure": {"cell": {"a": 11.3, "b": 16.579, "c": 7.456}, "sites": [["In", "4a", 0, 0.0909, 0], ["In", "8b", 0.1678, 0.408, 0.07], ["Ga", "4a", 0, 0.2834, 0.5987], ["Br", "4a", 0, 0.2329, 0.3091], ["Br", "4a", 0, 0.4257, 0.5796], ["Br", "8b", 0.1703, 0.2436, 0.7543], ["Br", "8b", 0.1806, 0.0202, 0.2897]], "relaxed_in": "r²SCAN+rVV10", "starting_structure": "a calculated one from the Alexandria database"}, "ground_state": {"method": "r²SCAN+rVV10", "program": "our DFT code", "energy_above_hull_meV_per_atom": 47, "magnetic_order": "none"}, "notes_on_the_results": {"notes": ["Part of In 5p lies far down, among the s bands, which pull its lower mark down to −14.7 eV, and can pull its centre too, which comes out at −4.11 eV, so neither is given as a value.", "Part of Ga 4p lies far down, among the s bands, which pull its lower mark down to −15.4 eV, and can pull its centre too, which comes out at −7.18 eV, so neither is given as a value.", "The remaining notes are on the crystal's structure and ground state.", "The crystal's relaxation moved far from the starting structure.", "The crystal's strongest bonds, judged by their lengths, formed chains before its relaxation, and now form a three-dimensional network."]}, "run_times": {"this_property": ["Our DFT code, r²SCAN+rVV10 single point with density of states (20 atoms, 36 k-points, 288-point k-mesh for the density of states): 4.5 min on 16 vCPUs (Intel Xeon)."]}}